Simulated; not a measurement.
{"formula": "Ba2MnSbO6", "space_group": "I4/mmm", "property": "orbital make-up of the electronic states", "method": {"name": "r²SCAN+U (U = 1.7 eV on Mn), with Löwdin's projections of the states", "program": "our DFT code", "known_error": "In our tests on eleven compounds of Cr to Ni, VASP's U, which acts on other orbitals than our DFT code's, gave the d states 1 to 9 points more of the valence edge, in one made the lowest empty state another band's, and moved the d states' centre up by up to 0.4 eV and the anion's p down by up to 0.6 in the five where those were compared, while another choice of orbitals often changes a share by 10 to 60% of itself."}, "notes": ["Our DFT code projects the states on free atoms' orbitals, made orthogonal by Löwdin's method, and our own script averages over energy, so counts and shares are approximate.", "A shell's centre is the mean energy of the middle 80% of its filled states, over all its element's atoms, and its marks are the means around their 10% and 90% points. Its count includes its share of the bonds, so a formally empty shell has one too.", "What a shell has below the lowest energy that is counted, as in the 2s bands of N, O and F, is left out, so its count can be short.", "Energies are from the valence-band top, and states are counted down to −12 eV, or −17 for Ba 5p and Sb 5s. A shell may have gaps between its marks, so its centre is a mean and needn't be a level. Weight in a distant band can pull a mark far out, and the centre too.", "The U lowers the filled states of the shell that it acts on and raises the empty ones, so these figures depend on its size.", "The shares of the highest filled and the lowest empty state are means over any states that are degenerate with them. Those within 0.3 eV can differ, since a flatter band nearby can outweigh that state.", "The rest of the states lies in shells that aren't named, such as most elements' outer s, or in no orbital, as between the atoms. Most metals' empty p shells aren't projected on, so their neighbours' counts and shares take in part of that weight.", "The empty d shell of Ba is projected on for the shares, and not for the counts.", "The d shell of Ba is wide enough to take in part of the neighbours' states, so its weight in the filled states can be too high.", "These states are calculated without spin–orbit coupling, which would split Ba 5p and Sb 5p.", "The remaining notes are on the crystal's structure and ground state.", "In our tests on oxides, the gap in r²SCAN with a U missed measured ones by 0.5 eV on average, and was about as often too wide as too narrow.", "r²SCAN+U can choose the wrong magnetic order, or give one to a crystal that really has none."], "caution": "The crystal's structure or ground state is in some doubt; see the notes after the results.", "values": {"filled_shells": {"Ba 5p": {"electrons_per_atom": 5.9, "centre_eV": -10.75, "lower_mark_eV": -11.1, "upper_mark_eV": -9.3}, "Mn 3d": {"electrons_per_atom": 4.9, "centre_eV": -3.71, "lower_mark_eV": -5.4, "upper_mark_eV": -1.1}, "Sb 5s": {"electrons_per_atom": 0.7, "centre_eV": -8.54, "lower_mark_eV": -8.9, "upper_mark_eV": -7.0}, "Sb 5p": {"electrons_per_atom": 1.1, "centre_eV": -5.22, "lower_mark_eV": -6.5, "upper_mark_eV": -2.8}, "O 2p": {"electrons_per_atom": 5.2, "centre_eV": -2.56, "lower_mark_eV": -5.9, "upper_mark_eV": -1.0}}, "shares_within_0.3_eV_of_the_valence_band_top_percent": {"O 2p": 59, "Mn 3d": 34, "Sb 5p": 1, "Sb 5s": 1, "the rest": 5}, "shares_within_0.3_eV_of_the_conduction_band_bottom_percent": {"Mn 3d": 47, "O 2p": 37, "Sb 5s": 7, "Sb 5p": 1, "the rest": 8}, "shares_of_the_highest_filled_state_percent": {"O 2p": 60, "Mn 3d": 33, "Sb 5s": 1, "the rest": 5}, "shares_of_the_lowest_empty_state_percent": {"Mn 3d": 46, "O 2p": 36, "Sb 5s": 10, "the rest": 8}, "other_spins_edge_below_the_valence_band_top_eV": 0.46, "other_spins_edge_above_the_conduction_band_bottom_eV": 1.73, "top_and_bottom_have_opposite_spins": false}, "structure": {"cell": {"a": 5.624, "c": 8.525}, "sites": [["Ba", "4d", 0, 0.5, 0.25], ["Mn", "2a", 0, 0, 0], ["Sb", "2b", 0, 0, 0.5], ["O", "4e", 0, 0, 0.271], ["O", "8h", 0.2454, 0.2454, 0]], "relaxed_in": "r²SCAN+U (U = 1.7 eV on Mn)", "starting_structure": "a calculated one from the Open Quantum Materials Database"}, "ground_state": {"method": "r²SCAN+U", "program": "our DFT code", "energy_above_hull_meV_per_atom": 0, "magnetic_order": "ferromagnetic"}, "notes_on_the_results": {"notes": ["The highest energy at which Ba 5p holds most of the states is −10.38 eV, and the next band begins 1.10 eV above that.", "The remaining notes are on the crystal's structure and ground state.", "The gap depends on the magnetic order: on the k-points of the final runs in r²SCAN+U, an order with opposed spins at +13.3 meV per Mn has a gap about 1.0 eV wider than the given order's.", "The electrons with a U may settle in several states, and this is the lowest that a search found in this cell."]}, "run_times": {"this_property": ["Our DFT code, r²SCAN+U single point with density of states, 2 runs (10 atoms, 7×7×7 k-mesh, 13×13×13 k-mesh for the density of states, spin-polarised): 26 to 29 s each on 16 vCPUs (AMD EPYC).", "Of these, the runs added for the analysis of the shells (methods run: r²SCAN+U) used 6.9 vCPU-minutes.", "Of these, the runs added for the analysis of the band edges (methods run: r²SCAN+U) used 7.7 vCPU-minutes.", "A calculation may also rest on runs that weren't added for it."]}}